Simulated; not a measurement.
{"formula": "ZnSb2O6", "space_group": "P-31m", "property": "spin–orbit splittings at the band edges", "method": {"name": "r²SCAN with spin–orbit coupling", "program": "dft", "known_error": "In our tests on 11 semiconductors with no atom heavier than tellurium, r²SCAN's split-off energies were typically 5% under the measured ones (in Carrier and Wei, arXiv:cond-mat/0403409), while its gaps are usually too narrow, and its spin splittings have had only one test against measurement (Sakano et al., arXiv:1205.3005)."}, "notes": ["The bands, and so the gap, were made self-consistent with spin–orbit coupling, with no atom moved.", "The crystal has an inversion, which with time reversal keeps every level twofold, so no band's spins are split.", "Coordinates of k are in the reciprocal axes of the conventional cell.", "The remaining notes are on the crystal's structure and ground state.", "The gap of an oxide of Zn, Cd, In or tetravalent Sn in r²SCAN is often half the real one."], "caution": "The crystal's structure or ground state is in some doubt; see the notes after the results.", "structure": {"cell": {"a": 5.186, "c": 4.493}, "sites": [["Zn", "1a", 0, 0, 0], ["Sb", "2d", "1/3", "2/3", 0.5], ["O", "6k", 0.3514, 0, 0.2632]], "relaxed_in": "r²SCAN", "starting_structure": "a calculated one from the Open Quantum Materials Database"}, "values": {"r²SCAN_gap_without_the_coupling_eV": 2.3, "r²SCAN_gap_with_the_coupling_eV": 2.3, "valence_top_at": "near k = (0.33, 0.33, 0.33)", "conduction_bottom_at": "Γ", "valence_spin_splitting_meV": 0, "valence_spin_splitting_coefficient_α_eV_Å": 0, "conduction_spin_splitting_meV": 0, "conduction_spin_splitting_coefficient_α_eV_Å": 0}, "measured": ["Measured on Zn(SbO3)2 (P42/mnm): band gap 3.31 eV (single crystal, 295 K, UV-vis absorption edge).", "Measured on ZnSb2O6 (tri-rutile, P42/mnm): band gap 3.38 eV (single crystal, optical absorption).", "Measured on Zn(SbO3)2 (P42/mnm): optical gap 3.38 eV (the weak onset of a forbidden direct transition, at an unstated temperature, from a Tauc plot, on a single crystal)."], "ground_state": {"method": "r²SCAN", "program": "dft", "energy_above_hull_meV_per_atom": 79, "magnetic_order": "none"}, "notes_on_the_results": {"notes": ["Without the coupling, neither edge is a threefold level that lies clear of the other bands, so no split-off energy is given.", "The remaining notes are on the crystal's structure and ground state.", "The crystal lies 79 meV per atom above another structure of this formula, a measured one (COD 9004697) in space group P4_2/mnm."]}, "run_times": {"this_property": ["r²SCAN+SOC single point with band energies (9 atoms, 96 k-points, with a search for the band edges over many further k-points): 7 s on 16 vCPUs (AMD EPYC)."]}}